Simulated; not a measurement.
{"material": "AgZn with Pt on 4 of 10 Ag sites", "family": "alloyed compounds of solder joints and wire bonds", "design": {"compound": "AgZn", "pad_additive": "Pt", "pad_percent": 40, "solder_additive": "none", "solder_percent": 50}, "formula": "Ag3Pt2Zn5", "started_from": "a measured structure of the plain compound (Wyckoff, Crystal Structures, volume 1, 1963; Crystallography Open Database 9008800)", "space_group_of_that_start": "Pm-3m", "method": "r²SCAN, at 0 K, with the cell and atoms relaxed and without spin–orbit coupling", "check_against_measurements": {"summary": "For plain compounds the change of volume passed its check against diffraction, where differences between two missed by 1.6 percentage points (root mean square, 106 crystals), or 2.1 for those of Fe and Co (19). So did an additive's effect on it in alloys without Fe or Co, missing by 0.8 in 10 series. The heat was compared with calorimetry on 52 crystals, and on 11 additions, whose effects it missed by 3.7 kJ for each mole of atoms, against a bar of 2.5, and the energy above rivals is unchecked.", "properties": {"change of volume": {"bar": "missed, with an error in an additive's effect of 1.01 percentage points in alloys with Fe or Co, the only ones that missed, against a bar of 1 and 1.7 for predicting no change", "least_change_taken_as_resolved": "2.2 percentage points"}, "heat of reaction": {"bar": "missed, with an error in a change of 11 kJ for each mole of atoms, against a bar of 8 and 27 for predicting no change", "least_change_taken_as_resolved": "11.1 kJ/mol of atoms"}}}, "warnings": "The compound is in the lowest of the ordered structures that were tried, which isn't always the one that is known, and it may form only when hot or under pressure. Most measured compounds of Cu, Ni, Fe and Co give out more heat than is calculated, so a positive heat needn't mean that one doesn't form. The rivals are the elements and a list of binary compounds, calculated in the same way, with no solid solutions or ternary compounds. Phonons aren't tested.", "volume_change_on_forming_from_the_solid_elements_percent": -2.45, "heat_of_formation_kJ_per_mole_of_atoms": -26.92, "energy_above_its_rivals_kJ_per_mole_of_atoms": 2.39, "rivals_lowest_mixture_by_shares_of_the_atoms": {"Ag": 0.143, "AgZn": 0.314, "Pt7Zn12": 0.543}, "largest_move_of_an_atom_on_relaxing_angstrom": 0.3, "largest_strain_of_the_cells_shape_percent": 7.8, "passes_the_test_of_stability": true, "test_of_stability": "On relaxing, no atom moves by over 0.6 Å and the cell's shape strains by at most 12%. The crystal also lies at most 5 kJ for each mole of atoms above its rivals, or, if the compound without additives already lies above its own rivals, at most 5 kJ more than that.", "volume_cubic_angstrom_per_atom": 15.081, "density_g_per_cm3": 11.459, "structure_before_relaxing": {"cell_angstrom": [[6.9588, 0.0, 0.0], [-2.7835, 6.3778, 0.0], [-1.3918, -0.6074, 6.7911]], "symbols": ["Ag", "Zn", "Ag", "Zn", "Ag", "Zn", "Pt", "Zn", "Pt", "Zn", "Ag", "Zn", "Ag", "Zn", "Pt", "Zn", "Pt", "Zn", "Ag", "Zn"], "fractional_positions": [[0.75, 0.0, 0.75], [0.5, 0.2, 0.6], [0.75, 0.2, 0.35], [0.5, 0.4, 0.2], [0.25, 0.0, 0.25], [-0.0, 0.2, 0.1], [0.75, 0.4, 0.95], [0.5, 0.6, 0.8], [0.25, 0.2, 0.85], [-0.0, 0.4, 0.7], [0.75, 0.6, 0.55], [0.5, 0.8, 0.4], [0.25, 0.4, 0.45], [-0.0, 0.6, 0.3], [0.75, 0.8, 0.15], [0.5, 0.0, 0.0], [0.25, 0.6, 0.05], [-0.0, 0.8, 0.9], [0.25, 0.8, 0.65], [0.0, 0.0, 0.5]]}, "structure_after_relaxing": {"cell_angstrom": [[6.6351, -0.199, -0.0679], [-2.8363, 6.4556, -0.257], [-1.3762, -0.8691, 7.1906]], "symbols": ["Ag", "Zn", "Ag", "Zn", "Ag", "Zn", "Pt", "Zn", "Pt", "Zn", "Ag", "Zn", "Ag", "Zn", "Pt", "Zn", "Pt", "Zn", "Ag", "Zn"], "fractional_positions": [[0.73863, -0.03987, 0.74536], [0.50191, 0.18524, 0.61151], [0.76039, 0.22932, 0.35303], [0.50446, 0.42785, 0.17119], [0.26137, 0.03987, 0.25464], [0.0088, 0.21296, 0.08183], [0.75186, 0.38475, 0.94495], [0.49554, 0.57215, 0.82881], [0.24545, 0.16217, 0.84217], [0.00991, 0.37389, 0.72329], [0.74507, 0.58587, 0.54967], [0.49809, 0.81476, 0.38849], [0.25493, 0.41413, 0.45033], [-0.00991, 0.62611, 0.27671], [0.75455, 0.83783, 0.15783], [0.5, 0.0, -0.0], [0.24814, 0.61525, 0.05505], [-0.0088, 0.78704, 0.91817], [0.23961, 0.77068, 0.64697], [-0.0, -0.0, 0.5]]}, "additives_sites": "One ordered arrangement, the lowest that the learned potential PET-MAD found on relaxing candidates. It also gave the starting volume.", "unused_percentage": "Where the design's additive is \"none\", nothing is added, and the percentage beside it has no effect.", "run_times": ["search of arrangements with the learned potential PET-MAD (20 atoms): 62 s on 16 vCPUs (Intel Xeon).", "r²SCAN relaxation of the cell, 2 runs (20 atoms): 416 to 1,525 s each on 16 vCPUs (AMD EPYC, Intel Xeon).", "r²SCAN bands in the DFT code (20 atoms): 48 s on 16 vCPUs (AMD EPYC)."]}